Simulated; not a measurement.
{"formula": "Mo3Al", "space_group": "Pm-3n", "property": "core-level binding energy in X-ray photoemission", "of": {"line": "Mo 3d5/2"}, "method": {"name": "HSE06 without the valence electrons' spin–orbit coupling, with a core electron lifted to the Fermi level on one atom in a supercell of 32 atoms, and the valence electrons relaxed (ΔSCF)", "program": "dft", "known_error": "In our tests without moments, this calculation in HSE06 put 15 measured lines of elements past Ti too low by 0.4 to 2.8 eV, so only differences between one element's crystals should be set against measurements."}, "notes": ["The energies are the calculation's own, with no measured line to set their scale. In the supercell, the DFT code's search for a lower state of the electrons was off. Satellites, vibrations and surfaces are left out."], "structure": {"cell": {"a": 4.946}, "sites": [["Mo", "6c", 0.25, 0, 0.5], ["Al", "2a", 0, 0, 0]], "relaxed_in": "r²SCAN", "starting_structure": "a calculated one from the Materials Project"}, "values": {"binding_energy_from_the_fermi_level_eV": 226.56, "counted_from": "the Fermi level"}, "ground_state": {"method": "r²SCAN", "program": "dft", "energy_above_hull_meV_per_atom": 0, "magnetic_order": "none"}, "notes_on_the_results": {"notes": ["The same calculation in plain r²SCAN gives 228.07 eV. Part of that difference is the core's own, and alike in all of the element's crystals."]}, "run_times": {"this_property": ["HSE06 single point (8 atoms, 256 k-points): 18 s on 16 vCPUs (AMD EPYC).", "HSE06 ΔSCF core-level binding energy from a ground state and a spin-polarised core-hole run (32 atoms, 4×4×4 k-mesh): 9.0 min on 32 vCPUs (AMD EPYC).", "r²SCAN single point (8 atoms, 256 k-points): 6 s on 4 vCPUs (Intel Xeon).", "r²SCAN ΔSCF core-level binding energy from a ground state and a spin-polarised core-hole run (32 atoms, 4×4×4 k-mesh): 37 s on 16 vCPUs (AMD EPYC).", "Together these used 5.1 vCPU-hours."]}}